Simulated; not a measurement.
{"material": "amorphous In₆₈Zn₃₂ oxide", "nominal_atomic_percent": {"In": 29.06, "O": 57.26, "Zn": 13.68}, "how_its_cells_were_made": "The learned potential PET-MAD-S 1.6 cooled 6 melts of about 102 atoms (starting temperature 3100 to 3400 K) at 69 to 210 K/ps, with its pressure corrected to DFT's, to 45% of their starting temperature, and then to 300 K in a few ps. VASP, in r²SCAN+rVV10 without spin, then relaxed each glass's atoms and volume at 0 K. Springs kept the hot anions from pairing. So fast a quench leaves more disorder than a real glass has, and the composition may really crystallise or unmix.", "cell": "Number 3 of 6. One cell's values scatter about the glass's.", "atoms_in_the_cell": {"In": 30, "O": 59, "Zn": 14}, "structure": {"method": "A learned potential's quench, last relaxed in r²SCAN+rVV10 by our DFT code.", "cubic_cell_side_angstrom": 11.038, "positions_angstrom": {"In": [[7.38, 5.08, 5.61], [10.03, 3.4, 3.86], [10.31, 3.99, 7.09], [10.98, 9.93, 7.8], [7.47, 3.38, 1.24], [9.2, 9.23, 2.92], [2.78, 0.41, 6.76], [4.57, 5.52, 1.12], [4.9, 6.64, 8.61], [3.78, 3.45, 9.1], [2.12, 8.91, 9.85], [7.09, 9.45, 9.12], [4.61, 9.16, 1.21], [7.52, 6.87, 0.4], [10.11, 4.78, 10.58], [1.76, 4.19, 1.23], [8.84, 1.58, 9.31], [1.57, 10.17, 1.97], [10.49, 1.43, 1.29], [6.66, 1.81, 6.99], [9.8, 7.09, 8.24], [1.92, 5.43, 4.21], [4.38, 1.64, 1.16], [4.95, 3.18, 3.88], [7.23, 0.26, 4.02], [1.43, 1.31, 9.66], [7.21, 4.48, 8.95], [1.8, 6.29, 7.45], [6.41, 7.89, 3.5], [10.06, 9.61, 10.88]], "O": [[9.02, 0.39, 0.15], [10.61, 0.82, 8.67], [3.56, 1.55, 10.24], [5.66, 7.31, 1.37], [3.56, 10.93, 1.95], [4.59, 8.87, 3.29], [5.89, 5.71, 10.27], [8.56, 5.19, 1.1], [8.44, 3.12, 7.72], [3.27, 2.89, 2.32], [2.0, 10.5, 8.51], [8.5, 3.32, 10.37], [0.18, 6.51, 3.65], [8.25, 7.42, 2.5], [3.3, 4.46, 10.86], [0.92, 3.74, 3.2], [2.91, 6.81, 5.62], [7.2, 0.46, 8.79], [6.27, 5.55, 7.37], [6.5, 3.17, 5.36], [8.14, 8.75, 10.76], [0.27, 5.74, 0.94], [0.06, 8.51, 9.47], [2.59, 8.56, 0.76], [7.12, 9.93, 2.37], [3.58, 5.05, 7.73], [2.92, 1.71, 5.15], [1.65, 8.79, 3.54], [3.6, 4.3, 4.93], [5.78, 4.15, 2.16], [5.76, 2.87, 8.71], [2.97, 7.4, 8.83], [5.95, 6.24, 4.66], [8.07, 0.52, 5.98], [8.58, 6.1, 9.61], [1.05, 4.74, 6.13], [5.46, 1.18, 3.5], [0.8, 10.92, 0.09], [6.65, 9.39, 5.11], [3.6, 9.94, 5.55], [0.73, 0.85, 2.78], [5.57, 10.16, 10.65], [10.78, 8.86, 1.63], [2.77, 5.91, 2.27], [0.05, 5.23, 8.68], [2.3, 2.33, 7.94], [0.35, 7.8, 6.87], [9.28, 0.16, 3.57], [8.89, 5.07, 4.13], [0.55, 10.67, 5.98], [9.56, 8.59, 4.91], [9.16, 5.8, 6.65], [6.35, 1.71, 0.6], [10.47, 2.51, 5.62], [0.45, 2.86, 11.03], [9.06, 2.57, 2.27], [8.91, 9.07, 7.9], [4.93, 0.48, 7.36], [5.71, 8.47, 7.99]], "Zn": [[5.23, 0.79, 9.37], [9.97, 6.66, 5.12], [0.52, 8.9, 5.07], [3.25, 8.29, 4.52], [1.22, 7.28, 1.97], [9.68, 6.01, 2.46], [8.27, 9.49, 6.13], [10.06, 0.66, 5.3], [7.14, 10.96, 0.74], [5.27, 9.68, 6.53], [4.56, 5.69, 5.92], [2.45, 3.32, 6.24], [1.95, 2.06, 3.58], [4.16, 10.82, 3.89]]}}, "density": {"method": "The volume that VASP's r²SCAN+rVV10 gave after the learned potential's quench.", "known_error": "It was 4% from the measured density (root mean square) in 45 oxide glasses and dense films.", "g_per_cm3": 6.55}, "thermal_conductivity": {"method": "Calculated by the harmonic theory of Allen and Feldman, in r²SCAN+rVV10 without spin, by our plane-wave PAW DFT code. That relaxed the cell's atoms again at its volume, to 0.003 eV/Å, and found its force constants by perturbation theory, at 500 eV and Γ. They were interpolated to 4×4×4 wavevectors, with the long-ranged forces of the Born charges. A mode's diffusivity sums its couplings to the others by the heat flux, and we gave that sum's delta function a Gaussian's standard deviation of 0.92 meV, which is four spacings of the lower half of the modes. The modes have Bose–Einstein statistics, and the structure is frozen at every temperature. Anharmonicity, the long free paths of sound waves, any electrons' heat and a film's interfaces are left out.", "known_error": "It usually reads low, and it failed its check on films. For about 55 bulk oxide glasses at room temperature, it gave a median 0.8 of the measured value, and 0.65 to 1.1 for eight in ten. About a quarter of those were measured as diffusivities, which we multiplied by our own heat capacities. For 19 oxide and nitride films the median was 0.8 too, but that range was 0.5 to 1.6, and it predicted the changes between one laboratory's films no better than assuming none. In–Zn and In–Ga–Zn oxides read 0.45 to 0.75, and no oxide of Hf or Zr could be checked. Other temperatures are nearly unchecked, and the cold values can be much lower still, as Si₃N₄'s was at 100 K.", "at_300_k_w_per_m_k": 0.803, "along_x_y_and_z_at_300_k_w_per_m_k": [0.825, 0.79, 0.793], "by_temperature_w_per_m_k": {"100 K": 0.466, "150 K": 0.604, "200 K": 0.697, "250 K": 0.76, "300 K": 0.803, "400 K": 0.854, "500 K": 0.881, "600 K": 0.897}}, "dielectric_response": {"method": "Perturbation theory in r²SCAN+rVV10 by our DFT code, on a shifted 2×2×2 mesh, with the ions' part from the harmonic modes at Γ. One soft mode can dominate that part in a cell.", "known_error": "These weren't themselves checked against measurements. In 356 oxide cells both constants were a median 2% above those of a method in VASP, whose static constant erred by about 25% against measured oxides. That one was 1.6 to 1.8 times too high for five of nine films with much La or Zr, and only 0.4 to 0.6 of the four highest measured constants, those of Nb₂O₅, SrTa₂O₆, LaLuO₃ and a bismuth borate.", "electronic_dielectric_constant": 4.56, "static_dielectric_constant": 14.9, "mean_born_charges_e": {"In": 3.21, "O": -2.15, "Zn": 2.17}}, "notes_on_the_results": {"remarks": ["1 of the 6 melts showed Bragg peaks at first, and ended amorphous only when cooled again, faster."]}, "run_times": ["r²SCAN+rVV10 relaxation, perturbation theory with a field and Allen–Feldman sums in our DFT code (103 atoms): 630 s on 16 vCPUs (AMD EPYC)."]}